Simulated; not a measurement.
{"formula": "Sr4CaO5", "space_group": "I4/m", "property": "point defect", "of": {"defect": "Sr vacancy"}, "method": {"name": "HSE06 supercell at one k-point, with the atoms held where r²SCAN left them after a search in PBEsol, and corrected for its size", "program": "VASP 6.6.1, with our DFT code for the band gap and the permittivities, and pydefect 0.10.1 for the correction", "known_error": "This sort of defect wasn't checked systematically, but donors' levels deeper than 0.1 eV were 0.3 eV from measured ones on average, and anion vacancies' 0.5 eV; it binds localised holes less deeply than our study in r²SCAN, by up to 2 eV in the widest gaps."}, "notes": ["Charges from +2 to −2 were calculated, in a supercell of 50 atoms whose images lie 9.5 Å apart. There, at one mean-value k-point, away from Γ, VASP relaxed 36 defect structures with PBEsol, and then, with r²SCAN, the best at each charge that the defect held. A relaxation stops, often at its first step in the second functional, once it is predicted to gain under 4 meV more in the first or 8 meV in the second, and that gain is counted. One that runs out of steps may have up to 50 meV left. The size correction (after Kumagai and Oba) uses a static permittivity of 18 to 23 by axis.", "At a charge of 0 or above, the vacancy's holes can bond the anions around it in many ways. So further starting structures brought those anions together, or moved one towards the empty site. The most promising new structures, if any, were also relaxed in r²SCAN, and count where it finds them clearly lower. A still lower one isn't ruled out.", "Only the nearest neighbours are listed, so longer bonds may be left out.", "The remaining notes are on the crystal's structure and ground state.", "The gap in r²SCAN is typically 20 to 30% too narrow, by our tests."], "caution": "Some of these results are doubtful; see the notes after them.", "structure": {"cell": {"a": 8.044, "c": 5.101}, "sites": [["Sr", "8h", 0.2021, 0.3995, 0], ["Ca", "2a", 0, 0, 0], ["O", "2b", 0, 0, 0.5], ["O", "8h", 0.0952, 0.7102, 0]], "relaxed_in": "r²SCAN", "starting_structure": "a calculated one from the Alexandria database"}, "values": {"host_band_gap_eV": 4.89, "stable_charges": null, "transition_levels": [{"charges": "+2/-1", "above_valence_band_eV": null, "below_conduction_band_eV": null}, {"charges": "-1/-2", "above_valence_band_eV": 0.81, "below_conduction_band_eV": 4.07}]}, "ground_state": {"method": "r²SCAN", "program": "our DFT code", "energy_above_hull_meV_per_atom": 20, "magnetic_order": "none"}, "notes_on_the_results": {"notes": ["VASP then ran HSE06 on four of the defect's structures and on the perfect cell, with the atoms held. Those are the states that were stable in r²SCAN or might become so, and the hybrid hasn't tested any other charge. The valence-band top is the perfect cell's highest level, moved by r²SCAN's step from its k-point to the true top, and the gap of 4.9 eV is HSE06's by our DFT code.", "As the Fermi level rises through the gap, the defect's charge seems to go from +2 to −1, then −2. (+2/−1) isn't settled: at a charge of +1, its electron might trap itself in so polar a crystal, and no distortion that would trap it was calculated. Whatever that state's energy, the charges +2 and 0 cross 0.60 eV above the valence-band top and 4.29 eV below the conduction-band bottom. The charge of −1 may not be stable at all, since the state at a charge of +1 may lie lower. (−1/−2) lies 0.81 eV above the valence-band top and 4.07 eV below the conduction-band bottom.", "Counting from the valence-band top, the study from r²SCAN's energies, in the same gap, has (+2/−1) unsettled at 0.28 eV; (−1/−2) at 1.29 eV. That study's energy at a charge of −1 isn't plain r²SCAN's, whose self-interaction tends to spread a carrier. The trapped hole's energy is taken from its orbital, as calculated in the same structure without that carrier. Not all of that study's levels are settled.", "At a charge of −2, its 6 nearest O (at first 2.53 to 2.64 Å away) move about 0.2 Å outwards. At a charge of −1, with one unpaired electron and 80% of the atoms' spin on one O, its 6 nearest O (at first 2.53 to 2.64 Å away) move about 0.2 Å outwards. At a charge of +2, one O atom nearby moves 2.1 Å, into the empty site, and then has 2 O at 1.50 Å.", "At a charge of +2, HSE06 leaves a force of 1.0 eV/Å, net of any in the perfect cell, on an atom, so that state might gain up to some tenths of an eV by relaxing. With self-interaction taken out, the study in r²SCAN traps a hole 1.29 eV from the valence-band top, at a charge of −1. Methods can differ by half an eV or more on such a carrier, even on one structure.", "These further numbers aren't settled. By HSE06's own states, at +2, 0, −1 and −2, (+2/−1) lies 0.57 eV above the valence-band top.", "HSE06 often makes so wide a gap too narrow, by a few tenths of an eV or, in the widest, by over 2 eV, so levels may lie further from one edge or both than is given, and one just inside the true gap may be missed."]}, "run_times": {"this_property": ["Our DFT code, r²SCAN single point (10 atoms, 48 k-points): 6 s on 4 vCPUs (AMD EPYC).", "Our DFT code, HSE06 single point with band energies (10 atoms, 45 k-points, bands at 2 k-points): 27 s on 16 vCPUs (AMD EPYC).", "Our DFT code, r²SCAN single point with band energies (10 atoms, 6×6×6 k-mesh, bands at 4 k-points): 10 s on 4 vCPUs (AMD EPYC).", "Our DFT code, r²SCAN DFPT Γ-point phonons, permittivity and Born charges with their ground state (10 atoms, 48 k-points, further k-points of its own for the field's response): 15 s on 16 vCPUs (AMD EPYC).", "pydefect, finite-size charge corrections, 41 runs: 2 to 4 s each on 4 vCPUs, summing to 1.7 min.", "Its runs, timed or not, include those on the perfect crystal, and the semilocal search for the defect's structures."]}}